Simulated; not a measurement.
{"formula": "K3IBr2", "space_group": "P-3m1", "property": "band gap", "method": {"name": "HSE06, without phonons or spin–orbit coupling, but for the values that name the coupling", "program": "dft"}, "notes": ["The change that spin–orbit coupling makes to the gap is from HSE06 made self-consistent with it."], "values": {"band_gap_eV": 4.85, "gap_type": "direct", "valence_top_at": "Γ", "conduction_bottom_at": "Γ", "least_direct_gap_eV": 4.85, "band_gap_with_spin_orbit_eV": 4.51, "least_direct_gap_with_spin_orbit_eV": 4.51}, "structure": {"cell": {"a": 4.732, "c": 11.6}, "sites": [["K", "1a", 0, 0, 0], ["K", "2d", "1/3", "2/3", 0.3168], ["I", "1b", 0, 0, 0.5], ["Br", "2d", "1/3", "2/3", 0.8417]], "relaxed_in": "r²SCAN+rVV10", "starting_structure": "a calculated one from the Open Quantum Materials Database"}, "ground_state": {"method": "r²SCAN+rVV10", "program": "dft", "energy_above_hull_meV_per_atom": 5, "band_gap_eV": 4.33, "band_gap_with_spin_orbit_eV": 4.02, "magnetic_order": "none"}, "notes_on_the_results": {"on_the_method": {"known_error": "In our tests on ten ionic halides to which it gave 4 to 6 eV, HSE06 was 1.1 to 2.6 eV narrower than the measured band gap."}}, "run_times": {"this_property": ["HSE06 single point with band energies (6 atoms, 36 k-points, bands at 2 k-points): 8 s on 16 vCPUs (AMD EPYC).", "HSE06 single point (6 atoms, 36 k-points): 15 s on 16 vCPUs (Intel Xeon).", "HSE06+SOC single point (6 atoms, 36 k-points): 30 s on 16 vCPUs (AMD EPYC).", "Together these used 14 vCPU-minutes."]}}